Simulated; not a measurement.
{"property": "migration barrier of a dopant or an impurity", "host": "HfO2", "host_structure": "monoclinic", "guest": "Ta", "defect": "interstitial Ta", "charge": 2, "unpaired_electrons": 1, "choice_of_charge": "A rough first look in r²SCAN tried the charges +5, +4, +3 and +2. This one was taken as the lowest of those over part of the gap. It needn't be the stable one at a given Fermi level.", "definition": "The highest point of the lowest path that was found on which the guest can travel without end in at least one direction, counted from the defect's lowest form (a form is a relaxed local minimum), at a fixed charge and spin. As for diffusion in equilibrium, the path needn't pass through that form, though a guest that starts there has to get out of it first. The guest may take a host atom's site while that atom stays beside it (within 3.3 Å for the lowest form, unless the path has a lower one, and about 4.7 Å on the way, or 0.3 Å more in the larger cell). It leaves out the energy to form the defect, and any trapping at others.", "method": "Plane-wave PAW DFT in our DFT code, on the host's r²SCAN lattice, with the supercell fixed and all atoms free. Forms were relaxed from many starts and joined by climbing-image elastic bands, in r²SCAN at 420 eV, in 96 sites with one mean-value k-point. The search then went on from its low forms and hops in 240 sites with the Γ point. In all it took 156 relaxations and 113 bands in r²SCAN. r²SCAN's barrier is from single points on the deciding structures, at 520 eV with one mean-value k-point. HSE06's adds to each of those the change from r²SCAN to HSE06 in the 96-site cell, where both relaxed the forms and the bands. HSE06 had no search of its own. The number of unpaired electrons was held, and a path on which it changes could be lower. A charged cell has a uniform background, and no correction, which would nearly cancel in a barrier. There is no zero-point, thermal, spin–orbit or added dispersion term.", "known_errors": "Against measured barriers of interstitials, r²SCAN missed 13 in covalent semiconductors, mostly silicon, by 0.11 eV on average (at worst 0.75 too low); 5 of H, Li and He in TiO₂, SnO₂ and In₂O₃ by 0.42 eV on average (at worst 1.15 too low); and 10 loosely measured ones, most in nitrides, by 0.43 eV on average (at worst 1.15 too low). HSE06 did about as well. None was of a halogen or in HfO₂, ZrO₂ or Al₂O₃, and a measured barrier can include trapping or be along a harder direction. The search can miss a lower form or path. A second one, with other random starts and twice the effort, moved 3 of 97 barriers by over 0.1 eV. VASP, on the same structures, came within 0.02 eV of 18 r²SCAN barriers of closed-shell defects in hosts with a gap, on average, and 0.11 at worst.", "migration_barrier_eV": {"r2SCAN": 2.7, "HSE06": 2.72}, "r2SCAN_barrier_is_for_travel": "along [1 0 1]", "directions": {"about": "These are r²SCAN's as relaxed, and those by extent count from form A. Directions and planes are in the conventional cell, and stand for their equivalents, which together may span more dimensions than one path does. All but the lowest had a lighter search, and so are upper bounds.", "r2SCAN_barriers_by_extent_of_travel_eV": {"along [1 0 1]": 2.7, "in all three dimensions": 2.97}}, "path": {"about": "Structures and energies here are r²SCAN's as relaxed, before the final single points, and energies count from form A. A letter stands for all of a form's copies by symmetry, and a hop may be taken either way. Up to five of the lowest forms are listed, with those on the path. Other atoms than those named may lie well off their sites.", "forms": {"A": {"r2SCAN_energy_eV": 0.0, "is": "Ta between the sites. Nearest to the guest are 7 O at 2.07 to 2.41 Å and 1 Hf at 2.55 Å."}, "B": {"r2SCAN_energy_eV": 0.13, "is": "Ta between the sites. Nearest to the guest are 4 O at 2.03 to 2.07 Å and 2 O at 2.40 Å."}, "C": {"r2SCAN_energy_eV": 0.72, "is": "Ta between the sites. Nearest to the guest are 7 O at 2.05 to 2.35 Å."}, "D": {"r2SCAN_energy_eV": 0.85, "is": "Ta 0.3 Å from a site of Hf, with a displaced Hf atom 2.5 Å from it. Nearest to the guest are 7 O at 1.99 to 2.26 Å."}, "E": {"r2SCAN_energy_eV": 0.99, "is": "Ta on a site of Hf, with a displaced Hf atom 2.6 Å from it. Nearest to the guest are 7 O at 2.04 to 2.24 Å."}, "F": {"r2SCAN_energy_eV": 1.57, "is": "Ta 1.0 Å from a site of Hf, with a displaced Hf atom 2.6 Å from it. Nearest to the guest are 4 O at 1.94 to 2.12 Å."}, "G": {"r2SCAN_energy_eV": 1.7, "is": "Ta between the sites. Nearest to the guest are 7 O at 2.06 to 2.41 Å."}, "H": {"r2SCAN_energy_eV": 1.7, "is": "Ta 0.9 Å from a site of Hf, with a displaced Hf atom 2.6 Å from it. Nearest to the guest are 6 O at 1.98 to 2.37 Å."}, "I": {"r2SCAN_energy_eV": 2.44, "is": "Ta between the sites. Nearest to the guest are 7 O at 2.01 to 2.49 Å."}}, "hops": [{"hop": 1, "between": ["A", "B"], "largest_moves": "Ta by 0.8 Å", "r2SCAN_energies_along_it_eV": [0.0, 0.12, 0.24, 0.18, 0.13]}, {"hop": 2, "between": ["A", "I"], "largest_moves": "Hf by 1.4 Å and Ta by 0.9 Å", "r2SCAN_energies_along_it_eV": [0.0, 0.42, 0.75, 0.95, 1.91, 2.58, 2.44]}, {"hop": 3, "between": ["F", "I"], "largest_moves": "Ta by 1.7 Å", "r2SCAN_energies_along_it_eV": [1.57, 1.98, 2.7, 2.52, 2.44], "is_the_highest": true, "its_moments_or_occupations_change_on_the_way": true}, {"hop": 4, "between": ["F", "D"], "largest_moves": "Ta by 0.7 Å", "r2SCAN_energies_along_it_eV": [1.57, 1.68, 1.27, 0.96, 0.85]}, {"hop": 5, "between": ["H", "D"], "largest_moves": "Ta by 0.7 Å and Hf by 0.6 Å", "r2SCAN_energies_along_it_eV": [1.7, 1.71, 1.52, 1.13, 0.85]}, {"hop": 6, "between": ["H", "G"], "largest_moves": "Ta by 1.4 Å", "r2SCAN_energies_along_it_eV": [1.7, 2.12, 2.58, 2.48, 1.97, 1.7]}, {"hop": 7, "between": ["C", "G"], "largest_moves": "Hf by 1.3 Å", "r2SCAN_energies_along_it_eV": [0.72, 1.0, 1.55, 1.84, 1.7]}, {"hop": 8, "between": ["C", "A"], "largest_moves": "Ta by 0.7 Å", "r2SCAN_energies_along_it_eV": [0.72, 0.81, 0.52, 0.12, 0.0]}], "a_sequence_of_hops_that_repeats": [1, 1, 2, 3, 4, 5, 6, 7, 8], "at_the_highest_saddle": "Nearest to the guest are 6 O at 1.96 to 2.38 Å."}, "r2SCAN_as_relaxed_by_sites_in_the_supercell_eV": {"96": 2.7, "240": 2.7, "96, for the larger cell's form and saddle": 2.7}, "structures": {"about": "The cells are the host's r²SCAN ones. The atoms are those within 4.5 Å of the guest, in Å from it, as r²SCAN relaxed them. The saddle needn't lie beside the lowest form.", "space_group": "P2_1/c (14)", "conventional_cell_ang": [[5.114, 0.0, 0.0], [0.0, 5.182, 0.0], [-0.871, 0.0, 5.223]], "supercell_ang": [[-3.373, 10.363, -10.446], [3.373, 10.363, 10.446], [14.471, 0.0, 5.223]], "lowest_form": ["Ta 0.00 0.00 0.00", "O -0.71 1.24 1.50", "O -1.18 -1.66 0.51", "O -0.22 1.79 -1.10", "O 1.64 -1.21 -0.59", "O -0.62 -0.65 -2.00", "O 0.99 -0.92 1.79", "O 2.01 1.31 -0.28", "Hf 1.23 0.40 -2.20", "Hf -2.46 -0.01 1.24", "Hf 0.62 2.71 0.75", "Hf 0.62 -2.79 0.70", "Hf 2.88 -0.04 1.15", "Hf -1.90 -2.25 -1.45", "O 1.70 1.57 2.36", "O -3.01 1.46 -0.23", "Hf 0.15 0.43 3.37", "O -1.59 -0.65 3.06", "O -0.16 -3.33 -1.18", "O -3.46 -1.08 -0.46", "Hf -1.90 2.99 -1.44", "O -1.11 3.71 0.41", "O 0.30 1.09 -3.87", "O 2.19 -1.16 -3.19", "O -2.50 1.50 -2.85", "Hf 3.29 -2.22 -1.50", "O 3.98 -1.55 0.41", "Hf -1.45 -0.01 -4.07", "O 2.73 1.60 -2.97", "O -2.95 -1.16 -3.06", "O 2.19 -3.81 -0.28", "O 1.68 4.08 -0.49", "O -3.43 1.52 2.39", "O -0.56 -4.22 1.43"], "highest_saddle": ["Ta 0.00 0.00 0.00", "O -1.19 1.56 0.05", "O 1.22 -1.43 0.81", "O -1.25 -1.49 -0.87", "O 1.40 1.48 0.92", "O -1.57 -0.66 1.52", "O 1.35 -1.01 -1.67", "Hf -2.67 0.09 -0.20", "Hf 2.73 -0.04 -0.09", "Hf 0.36 2.74 -0.63", "O 1.89 1.43 -1.57", "Hf 0.44 -2.83 -0.61", "O -0.38 1.96 -2.53", "Hf -0.76 0.19 3.14", "Hf 0.81 0.45 -3.22", "O -1.24 2.06 2.73", "O -0.90 -0.67 -3.48", "O 0.70 -1.16 3.50", "O 3.41 -0.69 1.77", "O -3.23 1.50 -1.63", "Hf 2.24 -2.24 2.46", "Hf -2.06 -2.17 -2.78", "O -3.66 1.54 1.07", "O 0.99 1.41 3.75", "O -0.35 -3.31 -2.50", "O -3.63 -1.05 -1.79", "O 3.81 -1.54 -0.91", "O -1.30 3.89 -1.02", "O 1.56 -3.81 1.07", "O -0.81 -4.17 0.14", "O 1.02 4.08 0.83", "O -4.06 -1.16 0.87", "Hf 2.08 2.90 2.41", "Hf -2.95 -2.26 2.40", "O -1.21 -3.28 2.73"]}, "warnings_in_any_run_including_those_set_aside": {"cutoff_below_recommended": "The cutoff of 420 eV is below the recommended 500 eV.", "changed_orbitals": "An atom's p, d or f electrons moved to other orbitals or atoms between two SCF runs.", "changed_spin": "The magnetic moment of an atom or the cell changed by 0.1 Bohr magnetons between two SCF runs.", "lost_moment": "At the first end point and image 1: An atom or the cell lost its initial magnetic moment.", "neb_electronic_states": "The barrier may be based on energies from two different electronic states.", "neb_end_point": "The last end point is at least 0.414 eV higher than another geometry on the same side of the energy maximum, so the barrier from this end point is underestimated."}, "run_times": ["a first look at one charge, with several r²SCAN relaxations side by side, in our DFT code (97 atoms): 1,567 s on 16 vCPUs (AMD EPYC).", "a stretch of the search, which is many r²SCAN relaxations and elastic bands, in our DFT code, 13 runs (97 to 241 atoms): 2,787 to 8,002 s each on 16 vCPUs (AMD EPYC).", "r²SCAN single point, in our DFT code, 2 runs (97 atoms): 29 to 32 s each on 16 vCPUs (AMD EPYC).", "r²SCAN single point, at the higher cutoff and on the finer mesh, in our DFT code, 7 runs (241 atoms): 254 to 364 s each on 16 vCPUs (AMD EPYC).", "relaxations in r²SCAN and then in HSE06, in our DFT code, 2 runs (97 atoms): 361 to 517 s each on 16 vCPUs (AMD EPYC).", "elastic bands in r²SCAN and then in HSE06, with their ends' relaxations, in our DFT code, 5 runs (97 atoms): 2,424 to 4,429 s each on 16 vCPUs (AMD EPYC).", "elastic bands in r²SCAN and then in HSE06, with their ends' relaxations, in our DFT code (97 atoms): 4,135 s on 32 vCPUs (AMD EPYC).", "HSE06 single point, in our DFT code (97 atoms): 267 s on 16 vCPUs (AMD EPYC)."]}